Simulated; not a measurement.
{"formula": "Pt6Cu5Sn", "space_group": "Immm", "property": "orbital make-up of the electronic states", "method": {"name": "r²SCAN, with Löwdin's projections of the states", "program": "our DFT code", "known_error": "In our tests on 61 crystals, our DFT code and VASP agreed within 0.05 eV on a centre and 1 point on a share nine times in ten, but another choice of orbitals often changes a share by 10 to 60% of itself, and typically moves a centre by 0.1 eV, or by 0.3 for an early metal's d and 0.7 for a metal's p."}, "notes": ["Our DFT code projects the states on free atoms' orbitals, made orthogonal by Löwdin's method, and our own script averages over energy, so counts and shares are approximate.", "A shell's centre is the mean energy of the middle 80% of its filled states, over all its element's atoms, and its marks are the means around their 10% and 90% points. Its count includes its share of the bonds, so a formally empty shell has one too.", "Energies are from the Fermi level, and states are counted down to −12 eV, or −17 for Sn 5s and Sn 5p. A shell may have gaps between its marks, so its centre is a mean and needn't be a level. Weight in a distant band can pull a mark far out, and the centre too.", "Densities of states are of both spins, and are converged to about 5%, except beside narrow peaks and in dips. Those at the Fermi level are averaged over about 0.1 eV, so beside a steep edge they take in its tail.", "The rest of the states lies in shells that aren't named, such as most elements' outer s, or in no orbital, as between the atoms. Most metals' empty p shells aren't projected on, so their neighbours' counts and shares take in part of that weight.", "These states are calculated without spin–orbit coupling, which would split Pt 5d and Sn 5p."], "structure": {"cell": {"a": 3.988, "b": 7.106, "c": 11.943}, "sites": [["Pt", "4g", 0, 0.2384, 0], ["Pt", "8l", 0, 0.2544, 0.3314], ["Cu", "2b", 0, 0.5, 0.5], ["Cu", "4i", 0, 0, 0.1698], ["Cu", "4j", 0.5, 0, 0.3288], ["Sn", "2c", 0.5, 0.5, 0]], "relaxed_in": "r²SCAN", "starting_structure": "a calculated one from the Alexandria database"}, "values": {"filled_shells": {"Pt 5d": {"electrons_per_atom": 9.2, "centre_eV": -3.17, "lower_mark_eV": -5.5, "upper_mark_eV": -0.8}, "Cu 3d": {"electrons_per_atom": 9.7, "centre_eV": -2.37, "lower_mark_eV": -4.2, "upper_mark_eV": -1.0}, "Sn 5s": {"electrons_per_atom": 1.4, "centre_eV": -8.7, "lower_mark_eV": -10.6, "upper_mark_eV": -2.1}, "Sn 5p": {"electrons_per_atom": 2.7, "centre_eV": -5.02, "lower_mark_eV": -7.5, "upper_mark_eV": -1.5}}, "states_at_the_fermi_level_per_eV_per_atom": 0.4, "mean_states_per_eV_per_atom_in_ranges_from_the_fermi_level": {"−1.5 to 0 eV": 1.37, "−0.3 to 0 eV": 0.43, "0 to 0.3 eV": 0.34, "0 to 1.5 eV": 0.26}, "shares_at_the_fermi_level_percent": {"Pt 5d": 46, "Cu 3d": 23, "Sn 5p": 5, "Sn 5s": 2, "the rest": 24}, "states_at_the_fermi_level_per_eV_per_atom_of_its_element": {"Pt 5d": 0.37, "Cu 3d": 0.22, "Sn 5s": 0.095, "Sn 5p": 0.25}}, "ground_state": {"method": "r²SCAN", "program": "our DFT code", "energy_above_hull_meV_per_atom": 1, "magnetic_order": "none"}, "notes_on_the_results": {"notes": ["Within 1.5 eV of the Fermi level the density of states, per eV and atom and averaged over about 0.1 eV, is highest (2.28) at the lower end of that range. Within 1.5 eV of the Fermi level it is lowest (0.21) at +1.15 eV."]}, "run_times": {"this_property": ["Our DFT code, r²SCAN single point with density of states (12 atoms, 9×9×9 k-mesh, 17×17×17 k-mesh for the density of states): 89 s on 16 vCPUs (AMD EPYC)."]}}